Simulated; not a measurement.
{"formula": "ErCu(TeO3)2Br", "space_group": "P2_1/c", "property": "refractive index and optical absorption", "method": {"name": "r²SCAN by independent particles, moved to HSE06's gap, without excitons, local fields, phonons or spin–orbit coupling", "program": "our DFT code", "known_error": "We have no test on magnets or with 4f electrons held in the core, and in our tests on 54 other crystals with direct gaps over 1.2 eV, it missed the refractive index measured below the gap by 3% on average."}, "notes": ["Spin–orbit coupling, which is left out, may change the gap and this spectrum.", "Spin–orbit coupling, which is left out, may lower the onsets.", "The onsets share the error of HSE06's gap. In our tests on nine magnetic oxides of copper, HSE06's gap was always wider than the measured one, by 1.4 eV on average.", "The remaining notes are on the crystal's structure and ground state.", "Er is calculated as trivalent, with its 4f electrons held in the core, so their moment and levels are left out. Its PAW file is pslibrary's, regenerated with an added f projector that was set by agreement with VASP.", "r²SCAN can choose the wrong magnetic order, or give one to a crystal that really has none."], "caution": "The crystal's structure or ground state is in some doubt; see the notes after the results.", "values": {"refractive_index_at_long_wavelengths": 1.98, "electronic_permittivity": 3.94, "refractive_index_at_589_nm": 2.04, "refractive_index_at_589_nm_by_polarisation": {"at 6° from c": 1.94, "along b": 2.02, "nearly perpendicular to the bc plane": 2.14}, "birefringence_at_long_wavelengths": 0.171, "birefringence_at_589_nm": 0.195, "abbe_number": 26, "onset_of_direct_absorption_at_1_per_μm_eV": 3.54, "onset_above_band_gap_eV": 0.07, "onset_of_direct_absorption_at_10_per_μm_eV": 3.62, "direct_absorption_at_589_nm_per_μm": 0, "efficiency_of_an_ideal_solar_cell_0.5_μm_thick_by_direct_absorption_percent": 1.0}, "structure": {"cell": {"a": 5.376, "b": 14.864, "c": 9.295, "beta": 97.69}, "sites": [["Er", "4e", 0.2473, 0.088, 0.483], ["Cu", "4e", 0.2377, 0.2336, 0.2023], ["Te", "4e", 0.2521, 0.6411, 0.7703], ["Te", "4e", 0.2617, 0.5992, 0.2783], ["Br", "4e", 0.2436, 0.1006, 0.9599], ["O", "4e", 0.0052, 0.1707, 0.6177], ["O", "4e", 0.0173, 0.6851, 0.1977], ["O", "4e", 0.1219, 0.5216, 0.1304], ["O", "4e", 0.3813, 0.5388, 0.8741], ["O", "4e", 0.4736, 0.1469, 0.313], ["O", "4e", 0.4919, 0.2078, 0.6142]], "relaxed_in": "r²SCAN", "starting_structure": "a measured one from the Crystallography Open Database"}, "ground_state": {"method": "r²SCAN", "program": "our DFT code", "energy_above_hull_meV_per_atom": 0, "magnetic_order_without_4f_moments": "antiferromagnetic"}, "notes_on_the_results": {"notes": ["Every transition is moved up by 1.64 eV, which makes the least direct gap 3.48 eV, as in HSE06. That is also its band gap, to within 0.02 eV.", "The transition across r²SCAN's least direct gap is forbidden or nearly so: its Kane energy 2|p|²/m is under 0.01 eV. The first transition at that point whose mean Kane energy is 1 eV or more lies 1.83 eV higher.", "Some polarisation reaches 1 per μm at 3.50 eV, and at 3.59 eV all of them do, a spread of 0.09 eV. The first polarisation lies at 38° from a and the last along b, 86° apart.", "Up to 10 eV, the mean ε₂, smoothed by 0.1 eV, has peaks of 0.51 at 3.6 eV, 4.3 at 6.2 eV and 4.4 at 6.8 eV.", "In a magnet one shift for all transitions is crude, and those within an ion's own shell, which colour many such crystals, are missing. Local fields, which are strong in a molecule or a molecular ion, would lower the index most along its bonds, and can halve the birefringence. If p, d or f levels of Te form a band edge, spin–orbit coupling mixes them, which can brighten a weak or forbidden transition, though not one that parity forbids, and can shrink the spread between polarisations. The 4f electrons of Er are held in the core, so every transition from or to them is missing, and the real crystal can absorb light below these onsets.", "The remaining notes are on the crystal's structure and ground state.", "Without a U, the gap in r²SCAN of a compound with moments on an open d shell can be several times too narrow."]}, "run_times": {"this_property": ["Our DFT code, HSE06 single point with band energies (88 atoms, 6 k-points, bands at 3 k-points, spin-polarised): 83 min on 32 vCPUs (Intel Xeon).", "Our DFT code, r²SCAN single point with independent-particle optics (88 atoms, 32 k-points, 755 bands, k·p interpolation between the k-points, spin-polarised): 8.4 min on 32 vCPUs (AMD EPYC).", "Our DFT code, r²SCAN single point with independent-particle optics (88 atoms, 32 k-points, 1 k-point for the optics, 170 empty bands, spin-polarised): 9.8 min on 16 vCPUs (AMD EPYC).", "Together these used 51 vCPU-hours."]}}